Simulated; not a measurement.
{"formula": "TbSF", "space_group": "P4/nmm", "property": "point defect", "of": {"defect": "Pr on Tb's site"}, "method": {"name": "HSE06 supercell at one k-point, with the atoms held where r²SCAN left them after a search in PBEsol, and corrected for its size, with the 4f electrons of Pr held in the core, as many as Pr³⁺ has", "program": "VASP 6.6.1, with our DFT code for the band gap and the permittivities, and pydefect 0.10.1 for the correction", "known_error": "This sort of defect wasn't checked systematically, but donors' levels deeper than 0.1 eV were 0.3 eV from measured ones on average, and anion vacancies' 0.5 eV; any level at which the 4f shell of Pr gains or loses an electron is missing, and so is any charge that needs one; it binds localised holes less deeply than our study in r²SCAN, by up to 2 eV in the widest gaps."}, "notes": ["Charges from +2 to −2 were calculated, in a supercell of 48 atoms whose images lie 10.2 Å apart. There, at one mean-value k-point, away from Γ, VASP relaxed 15 defect structures with PBEsol, and then, with r²SCAN, the best at each charge that the defect held. A relaxation stops, often at its first step in the second functional, once it is predicted to gain under 4 meV more in the first or 8 meV in the second, and that gain is counted. One that runs out of steps may have up to 50 meV left. The size correction (after Kumagai and Oba) uses a static permittivity of 13.9 to 15.7 by axis.", "The 4f electrons of Pr are held in the core, so any band edge, level or trapping that they would bring is left out.", "An electron that might trap itself beside it wasn't sought. Only the nearest neighbours are listed, so longer bonds may be left out.", "The remaining notes are on the crystal's structure and ground state.", "Tb is calculated as trivalent, with its 4f electrons held in the core, so their moment and levels are left out. Its PAW file is pslibrary's, regenerated with an added f projector that was set by agreement with VASP.", "Tb's filled 4f level can really lie above the anions' bands, and narrow the gap greatly.", "The gap in r²SCAN is typically 20 to 30% too narrow, by our tests."], "values": {"host_band_gap_eV": 2.17, "stable_charges": [0], "transition_levels": []}, "structure": {"origin_choice": 2, "cell": {"a": 3.791, "c": 6.813}, "sites": [["Tb", "2c", 0.25, 0.25, 0.2265], ["S", "2c", 0.25, 0.25, 0.6459], ["F", "2a", 0.75, 0.25, 0]], "relaxed_in": "r²SCAN", "starting_structure": "a measured one from the Crystallography Open Database"}, "ground_state": {"method": "r²SCAN", "program": "our DFT code", "energy_above_hull_meV_per_atom": 0, "magnetic_order_without_4f_moments": "none"}, "notes_on_the_results": {"notes": ["VASP then ran HSE06 on two of the defect's structures and on the perfect cell, with the atoms held. Those are the states that were stable in r²SCAN or might become so, and the hybrid hasn't tested any other charge. The valence-band top is the perfect cell's highest level, moved by r²SCAN's step from its k-point to the true top, and the gap of 2.2 eV is HSE06's by our DFT code. The 4f electrons of Tb are held in the core, so any band edge, level or trapping that they would bring is left out.", "The defect is neutral at every Fermi level, with no level found in the gap. No positive state was found to be stable in the gap (though the crossing (+1/0) lies only 0.17 eV inside the valence band). No negative state was found to be stable in the gap.", "Counting from the valence-band top, the study from r²SCAN's energies, in the same gap, has (+1/0) at 0.05 eV. That study's energy at a charge of +1 isn't plain r²SCAN's, whose self-interaction tends to spread a carrier. The trapped hole's energy is taken from its orbital, as calculated in the same structure without that carrier.", "At a charge of 0, it has 4 F at 2.51 Å and 5 S at 2.86 to 2.90 Å, where Tb had 4 F at 2.44 Å and 5 S at 2.82 to 2.86 Å."]}, "run_times": {"this_property": ["Our DFT code, r²SCAN single point (6 atoms, 100 k-points): 4 s on 4 vCPUs (AMD EPYC).", "Our DFT code, HSE06 single point (6 atoms, 108 k-points): 9 s on 16 vCPUs (AMD EPYC).", "Our DFT code, r²SCAN single point with band energies (6 atoms, 216 k-points, bands at 4 k-points): 4 s on 4 vCPUs (AMD EPYC).", "Our DFT code, r²SCAN DFPT Γ-point phonons, permittivity and Born charges with their ground state (6 atoms, 150 k-points, 600-point k-mesh for the field's response in a reduced basis, 1,568-point k-mesh for the sum of the electric susceptibility): 98 s on 4 vCPUs (AMD EPYC).", "pydefect, finite-size charge corrections, 18 runs: 2 to 3 s each on 4 vCPUs, summing to 43 s.", "Its runs, timed or not, include those on the perfect crystal, and the semilocal search for the defect's structures."]}}